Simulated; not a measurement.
{"formula": "TaNbMoRh", "space_group": "P4mm", "property": "optical response and colour of a metal", "method": {"name": "r²SCAN", "program": "dft", "known_error": "In our tests on 21 metals, its reflectance near 633 nm missed the measured one by 4 percentage points in the median, but by 19 to 28 in copper, TiN and AuAl₂, and in an earlier test by 38 in VN."}, "notes": ["The spectrum is that of independent particles, without local fields or spin–orbit coupling. The free electrons' damping isn't calculated, but taken as 0.1 eV. The transitions between bands are smeared by 0.1 eV, and their lifetimes, which would smooth peaks and dips, are left out.", "A reflectance is a flat surface's at normal incidence, and the colour is that of its mirror reflection in daylight. They and ε are means over polarisations. The film is free-standing and has that mean ε, and the sunlight is AM1.5G. The sphere is far smaller than the wavelength, and a value for a range is a mean over photon energy.", "The lowest plasmon is taken as the first energy at which ε₁ rises through zero with an ε₂ under 2, or under 5 if that zero is sharp. The strongest peak of energy loss can lie far higher. Over 8 eV ε₁ often grazes zero, so the plasmon can be many eV wide, and another zero could have counted. Its energy hasn't been tested against measurement."], "structure": {"cell": {"a": 3.217, "c": 6.299}, "sites": [["Ta", "1a", 0, 0, 0], ["Nb", "1a", 0, 0, 0.4901], ["Mo", "1b", 0.5, 0.5, 0.2463], ["Rh", "1b", 0.5, 0.5, 0.75]], "relaxed_in": "r²SCAN", "starting_structure": "a calculated one from the Alexandria database"}, "values": {"unscreened_plasma_energy_of_free_electrons_eV": 5.04, "least_unscreened_plasma_energy_over_polarisations_eV": 4.96, "polarisation_of_plasmon_and_onset": "none, as they are those of the mean ε", "lowest_plasmon_eV": 14.94, "interband_onset_eV": null, "reflectance_percent": {"450 nm": 58, "550 nm": 64, "633 nm": 63, "650 nm": 62}, "permittivity_at_633_nm": {"ε1": 5.5, "ε2": 42}, "interband_ε2": {"0.5 eV": 60, "0.75 eV": 47, "1 eV": 41, "1.25 eV": 39, "1.5 eV": 38, "2 eV": 43, "3 eV": 21, "5 eV": 15}, "colour_CIELAB": {"L*": 84, "a*": -1, "b*": 5, "C*": 5}, "sunlight_absorbed_by_an_opaque_piece_percent": 37, "daylight_through_a_10_nm_film_percent": 12, "width_of_hyperbolic_range_eV": 0.0, "absorption_of_a_small_sphere_in_water_um2_per_um3": {"400 to 700 nm": 9.6, "700 to 1350 nm": 3.3}, "mean_interband_ε2_from_800_to_2500_nm": 43}, "ground_state": {"method": "r²SCAN", "program": "dft", "energy_above_hull_meV_per_atom": 33, "magnetic_order": "none"}, "notes_on_the_results": {"notes": ["The free electrons' plasma energy is 5.04 eV (5.1 across c and 5.0 along c). The mean ε₁ first rises through zero at 0.92 eV, but with an ε₂ of 44 that is too damped to count as a plasmon. The lowest zero that is sharp, or has little loss, is the plasmon at 14.94 eV.", "The mean ε₂ of the transitions between bands is already over 1 at 0.3 eV, the lowest energy that is looked at, so no onset is given. A clear window, in which it stays under 1 just above the plasmon, is looked for only where the plasmon lies under 5 eV.", "The absorption of a small sphere of it in water has no strong, clear peak between 0.5 and 5 eV, but rises to 35 μm² per μm³ by 5 eV. The sphere's plasmon needs ε₁ near −3.5 and a small ε₂.", "From 3.05 eV to 3.61 eV, ε₁ is negative for one polarisation and positive for another, and that is the widest of several such stretches. But to count as hyperbolic it has to be larger in size than ε₂ in both, and no such range is 0.05 eV wide. Within that stretch it comes nearest at 3.28 eV, where ε is −2.6 + 19i across c and 2.6 + 19i along c."]}, "run_times": {"this_property": ["r²SCAN single point with independent-particle optics (4 atoms, 968 k-points, 484-point k-mesh for the optics, 71 bands, k·p interpolation between the k-points): 39 s on 4 vCPUs (AMD EPYC)."]}}